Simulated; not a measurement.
{"formula": "Zr6RuCl15", "space_group": "Im-3m", "property": "relaxed structure and formation energy", "method": {"name": "r²SCAN+rVV10", "program": "dft", "known_error": "On compounds with a large volume per atom in our tests, it missed measured formation enthalpies by 0.06 eV per atom and volumes by 1.7% on average. Its competing phases and elements may have used any of our builds. Put on one zero, their energies agreed within 0.13 meV per atom in nine of ten, but about one magnetic run in fifty ended in another state."}, "notes": ["A learned potential took the relaxation's first steps, and DFT finished it. No distortion of lower symmetry was looked for, except any that an order of spins or orbitals brings, so the crystal may be unstable against one.", "The hull is built from a list of measured and predicted phases of these elements, in the same method. Most of those were relaxed by a learned potential and then loosely by DFT, which in a few left the potential's cell as it was.", "In our tests the cohesive energies of 22 transition metals missed by 0.4 eV per atom on average, and a compound carries its elements' errors in proportion.", "The states at the Fermi level are averaged over about 0.1 eV.", "A label such as Cl1 counts that element's sites, in the structure's order.", "Our list of phases has no other structure of this formula, so none was compared.", "Without a U, r²SCAN+rVV10 can turn an insulating oxide or halide with moments into a metal.", "r²SCAN+rVV10 can give a metal moments that are too large, or that the real one lacks, and can choose the wrong order."], "caution": "Some of these results are doubtful; see the notes after them.", "structure": {"cell": {"a": 10.279}, "sites": [["Zr", "12e", 0.2461, 0, 0], ["Ru", "2a", 0, 0, 0], ["Cl", "6b", 0, 0.5, 0.5], ["Cl", "24h", 0, 0.2491, 0.2491]], "relaxed_in": "r²SCAN+rVV10", "before_relaxation": {"source": "a guess, made by putting other elements into another crystal's structure, and relaxing or resizing it with learned potentials", "space_group": "Im-3m", "cell": {"a": 10.467}, "sites": [["Zr", "12e", 0.242, 0, 0], ["Ru", "2a", 0, 0, 0], ["Cl", "6b", 0, 0.5, 0.5], ["Cl", "24h", 0, 0.2462, 0.2462]]}}, "values": {"formation_energy_eV_per_atom": -1.998, "energy_above_hull_meV_per_atom": 0, "cohesive_energy_eV_per_atom": 4.83, "band_gap_eV": 0.0, "states_at_fermi_level_per_eV_per_atom": 0.41, "unenhanced_sommerfeld_coefficient_mJ_per_K2_per_mol_of_atoms": 0.96, "density_g_per_cm3": 3.61, "volume_Å3_per_atom": 24.68, "magnetic_order": "ferromagnetic", "kind_of_order_is_decided_in_this_method": false, "net_moment_μB_per_formula_unit": 0.99, "dimensions_of_bonding": 3, "is_polar": false, "nearest_neighbours_Å": {"Zr–Ru": 2.53, "Zr–Cl": 2.56}, "neighbours": {"Zr": "1 Ru at 2.53 Å and 5 Cl (4 at 2.56 and 1 at 2.61 Å)", "Ru": "6 Zr at 2.53 Å [octahedron]", "Cl1": "2 Zr at 2.61 Å (180° apart)", "Cl2": "2 Zr at 2.56 Å (89° apart)"}, "shortest_distances_of_other_pairs_Å": {"Zr–Zr": 3.58}, "lowest_mixture_of_other_formulas": [{"formula": "Zr6RuCl14", "space_group": "Cmce", "share_of_atoms": 0.859, "formation_energy_eV_per_atom": -1.982, "structure_is_by_analogy": true}, {"formula": "ZrCl4", "space_group": "P2/c", "share_of_atoms": 0.136, "formation_energy_eV_per_atom": -2.161, "structure_is_from": "the Materials Project"}, {"formula": "Ru", "share_of_atoms": 0.004}], "energy_above_that_mixture_meV_per_atom": 0}, "notes_on_the_results": {"notes": ["Through its 5 Cl, Zr shares corners with 5 Zr (Zr–Cl–Zr 89 to 180°). That count leaves out Ru.", "The formation energy is relative to ω-Zr (lower in r²SCAN+rVV10 than its usual form), hcp Ru and Cl₂ molecules.", "The relaxed crystal is itself among the listed phases, one built by analogy with a form of CoZr₆Cl₁₅.", "The magnetic order is undecided, since the lowest states are too close to rank with confidence.", "Its Fermi level lies about 0.2 eV below a gap of about 1.1 eV, with 1 hole between them for every 22 atoms."]}, "run_times": {"relaxation_and_ground_state": ["The learned potential PET-MAD, first guess at the structure, which DFT may not use (22 atoms): 12 s on 4 vCPUs (AMD EPYC).", "r²SCAN+rVV10 single point, 2 runs (22 atoms): 16 s (4×4×4 k-mesh, light settings) and 34 s (3×3×3 k-mesh, spin-polarised) on 4 vCPUs (Intel Xeon).", "r²SCAN+rVV10 single point, 9 runs: from 9 s (22 atoms, 4×4×4 k-mesh, spin-polarised, light settings) to 27 s (44 atoms, 32 k-points, spin-polarised, light settings) on 16 vCPUs (Intel Xeon), summing to 2.5 min.", "r²SCAN+rVV10 relaxation (22 atoms, 4×4×4 k-mesh, spin-polarised, 5 steps): 28 s on 16 vCPUs (Intel Xeon).", "r²SCAN+rVV10 single point with band energies, 2 runs (22 atoms, 6×6×6 k-mesh, spin-polarised): 25 s (bands at 9 k-points) and 38 s (bands at 29 k-points) on 16 vCPUs (Intel Xeon).", "Together these used 69 vCPU-minutes."]}}